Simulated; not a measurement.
{"formula": "Na4Al3Ge3O12Cl", "space_group": "P-43n", "property": "band gap", "method": {"name": "HSE06, without phonons or spin–orbit coupling, but for the values that name the coupling", "program": "dft", "known_error": "In our tests on crystals other than halides to which it gave 4 to 6 eV, HSE06 missed 14 measured band gaps by 0.4 eV on average, nearly always too narrow, and 28 edges of absorption by as much, either way."}, "structure": {"cell": {"a": 9.031}, "sites": [["Na", "8e", 0.1729, 0.1729, 0.1729], ["Al", "6c", 0.25, 0.5, 0], ["Ge", "6d", 0.25, 0, 0.5], ["O", "24i", 0.0746, 0.3572, 0.6434], ["Cl", "2a", 0, 0, 0]], "relaxed_in": "r²SCAN", "starting_structure": "a measured one from the Crystallography Open Database"}, "values": {"band_gap_eV": 6.0, "gap_type": "direct", "valence_top_at": "Γ", "conduction_bottom_at": "Γ", "least_direct_gap_eV": 6.0, "band_gap_with_spin_orbit_eV": 6.0}, "ground_state": {"method": "r²SCAN", "program": "dft", "energy_above_hull_meV_per_atom": 0, "band_gap_eV": 4.88, "magnetic_order": "none"}, "notes_on_the_results": {"notes": ["Spin–orbit coupling doesn't change the gap in r²SCAN on this structure, and so is taken not to change HSE06's."]}, "run_times": {"this_property": ["HSE06 single point (46 atoms, 2×2×2 k-mesh): 20 s on 16 vCPUs (AMD EPYC).", "r²SCAN+SOC single point with band energies (46 atoms, 3×3×3 k-mesh, with a search for the band edges over many further k-points): 2.7 min on 16 vCPUs (AMD EPYC).", "Together these used 49 vCPU-minutes.", "Of these, the runs added for a study of the band edges with spin–orbit coupling (methods run: r²SCAN+SOC) used 43 vCPU-minutes.", "A calculation may also rest on runs that weren't added for it."]}}